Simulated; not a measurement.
{"formula": "In4AsP3", "space_group": "Amm2", "property": "band gap under pressure", "method": {"name": "r²SCAN+rVV10, from cells of slightly less and more volume with the shape and atoms relaxed, at 0 K", "program": "dft", "known_error": "In our tests of r²SCAN on nine mostly stiff crystals without moments, the gap's dE/d ln V was on average 1.0 eV from the measured one and its dE/dP 7 meV per GPa, though a soft crystal's error per GPa can be many times that."}, "caution": "The crystal's structure or ground state is in some doubt; see the notes after the results.", "structure": {"cell": {"a": 4.196, "b": 8.392, "c": 11.87}, "sites": [["In", "2a", 0, 0, 0], ["In", "2a", 0, 0, 0.4954], ["In", "4e", 0.5, 0.2456, 0.2437], ["As", "2b", 0.5, 0, 0.8704], ["P", "2b", 0.5, 0, 0.371], ["P", "4d", 0, 0.2493, 0.6208]], "relaxed_in": "r²SCAN+rVV10", "starting_structure": "a calculated one from the Materials Project"}, "values": {"gap_slope_with_pressure_meV_per_GPa": 82.2, "gap_slope_with_log_volume_eV": -5.58, "least_direct_gap_slope_with_log_volume_eV": -5.58, "hydrostatic_bulk_modulus_GPa": 67.9}, "ground_state": {"method": "r²SCAN+rVV10", "program": "dft", "energy_above_hull_meV_per_atom": 4, "band_gap_eV": 0.77, "magnetic_order": "none"}, "notes_on_the_results": {"notes": ["With 2% less and more volume (steps of 0.02 in ln V), and the shape and atoms relaxed, the pressure changes by +1.42 and −1.30 GPa, which is a bulk modulus of 67.9 GPa. Each 1% of volume changes a by 0.34%, b by 0.34% and c by 0.32%.", "The r²SCAN+rVV10 gap changes by +112 meV when squeezed and by −112 meV when stretched, so dE/d ln V is −5.58 eV and dE/dP is 82.2 meV per GPa.", "The gap stays direct, so the least direct gap has nearly the same slope.", "The remaining notes are on the crystal's structure and ground state.", "At its size, the gap in r²SCAN+rVV10 is typically 20 to 40% too narrow, by our tests, and can be under half the real one."]}, "run_times": {"this_property": ["r²SCAN+rVV10 relaxation in a fixed cell, 6 runs (8 atoms, 225 k-points): from 17 s (3 steps) to 45 s (4 steps) on 16 vCPUs (AMD EPYC), summing to 2.5 min.", "r²SCAN+rVV10 single point with band energies, 3 runs (8 atoms, 120 k-points, bands at 38 k-points): 27 to 32 s each on 4 vCPUs, summing to 88 s.", "Together these used 47 vCPU-minutes."]}}